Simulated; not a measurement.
{"formula": "CuHg2GaSe4", "space_group": "I-4", "property": "surface energy and work function", "of": {"face": "(1 1 0)", "terminations": ["Se, with HgGa at 0.17 Å beneath it as cut", "Se, with CuHg at 0.16 Å beneath it as cut"]}, "method": {"name": "r²SCAN+rVV10 on a slab", "program": "dft", "known_error": "In our r²SCAN tests, work functions were 0.2 eV too low on average and up to 0.7 (37 faces of 16 crystals), and five elements' mean surface energies within 21% of measurement; compounds' are untested."}, "notes": ["The surface stress is rough: in our test on one face of a metal, it went from 0.8 to 1.9 N/m with the mesh and the thickness.", "The cut breaks 4.2 Hg–Se (2.66 to 2.68 Å), 2.1 Cu–Se (2.39 Å) and 2.1 Ga–Se (2.42 Å) bonds per nm², for the two new faces together.", "The slab's two sides differ, so its energy and stress are their means, and any pair of numbers is in the order of the terminations.", "The slab is bare and stoichiometric. A learned potential (PET-OMat) chose its cut and starting positions, from which r²SCAN+rVV10 relaxed it, with its middle held. A reconstruction may have been missed, and no other thickness was tried.", "The values leave out spin–orbit coupling.", "The remaining notes are on the crystal's structure and ground state.", "r²SCAN+rVV10 puts Cu's and Ag's filled d levels too high, so such a compound's gap is typically 0.6 to 1.1 eV too narrow, and can close."], "structure": {"cell": {"a": 5.9, "c": 11.474}, "sites": [["Cu", "2a", 0, 0, 0], ["Hg", "2b", 0, 0, 0.5], ["Hg", "2c", 0, 0.5, 0.25], ["Ga", "2d", 0, 0.5, 0.75], ["Se", "8g", 0.2115, 0.2487, 0.8768]], "relaxed_in": "r²SCAN+rVV10", "starting_structure": "a calculated one from the Alexandria database", "slab": {"atoms": 24, "thickness_A": 12.5, "surface_cell": {"a": 7.09, "b": 7.09, "gamma": 108.0}}}, "values": {"mean_surface_energy_J_per_m2": 0.48, "work_function_eV": [4.2, 5.25], "mean_tensile_surface_stress_averaged_over_directions_N_per_m": 0.4, "outer_atoms_move_out_from_slab_middle_A": [{"Se": 0.11}, {"Se": 0.24}]}, "ground_state": {"method": "r²SCAN+rVV10", "program": "dft", "energy_above_hull_meV_per_atom": 10, "magnetic_order": "none"}, "notes_on_the_results": {"notes": ["The slab has a gap of 0.10 eV, at whose middle the Fermi level is taken."]}, "run_times": {"this_property": ["The learned potential PET-OMat, first guess at the structure, which DFT may not use (8 atoms): 9 s on 4 vCPUs (AMD EPYC).", "The learned potential PET-OMat, screening and relaxations of candidate slabs, 3 runs (at most 112 atoms): from 56 s (1 face) to 4.1 min (14 faces) on 16 vCPUs, summing to 6.6 min.", "r²SCAN+rVV10 relaxation in a fixed cell, 5 runs (cell with vacuum): from 1.8 min (24 atoms, 36 k-points, 6 steps) to 10 min (48 atoms, 25 k-points, 17 steps) on 16 vCPUs (AMD EPYC), summing to 28 min.", "r²SCAN+rVV10 single point, 9 runs: from 34 s (8 atoms, 1,024 k-points) to 6.2 min (80 atoms, 20 k-points, cell with vacuum) on 16 vCPUs, summing to 22 min.", "r²SCAN+rVV10 single point with band energies, 4 runs (cell with vacuum): from 2.0 min (24 atoms, 64 k-points, bands at 20 k-points) to 10 min (80 atoms, 20 k-points, bands at 14 k-points) on 16 vCPUs (AMD EPYC), summing to 18 min.", "Together these used 20 vCPU-hours.", "These runs were for 5 cuts of its faces together."]}}